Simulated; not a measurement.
{"property": "binding energies and charge levels of a defect pair", "host": "bulk hexagonal BN", "formula": "BN", "space_group": "P6_3/mmc", "defect": "C on a site of B next to Mg on a site of B", "symbol": "C_B–Mg_B", "method": "The defects' values and the gaps are calculated by DFT, and not measured. The main ones are the hybrid HSE06's, with PBE0's and r²SCAN's beside them where those were obtained. The program is the DFT code, a plane-wave PAW code, at 420 eV, with one mean-value k-point in each supercell. In every functional the cell is held at the measured lattice, and the host's sites and the distances between them are r²SCAN's. At each charge r²SCAN relaxed many starts in the small cell (sites, bonds made or broken, spins and random moves), and the best of those in the main cell. HSE06 then relaxed the best few at the charges that might be stable, with further starts where a carrier might settle on one atom. PBE0, whose gap is wider, relaxed HSE06's lowest states again. Charged cells have Kumagai and Oba's correction (Phys. Rev. B 89, 195205), by our own code, with the static permittivity. Band edges are the perfect crystal's in the same functional, a hybrid's from a coarse mesh plus r²SCAN's change to a fine one, and they aren't shifted to the measured gap. As a check of the size, r²SCAN's lowest structures were relaxed again in the large cell. There is no spin–orbit coupling, dispersion term or vibrational energy. Each run's spin is collinear and fixed. Open shells with no net spin were tried only on dangling bonds in a covalent crystal, or where some moments had turned over by themselves. Holes on separate anions were mostly tried only with parallel spins, so their net spin is undecided.", "known_error": "Against 60 measured levels of pairs, most of them in Si and none a deep one in an oxide, this method's HSE06 missed by 0.09 eV on average and by at most 0.42, so close levels or spins may be in the wrong order, and 14 of the 60 came out metastable or at or beyond a band's edge. Against 18 measured binding energies HSE06 missed by 0.21 eV on average and by at most 0.74, nearly always binding too strongly. Other functionals' values weren't checked against measurements. Levels in wide-gap oxides and nitrides are probably less sure, since they move with the share of exact exchange. The large cell moved about 95% of r²SCAN's levels and bindings by 0.09 eV or less, though it tends to move a layered host's further. Searching 61 defects again, with three times the random moves, found a lower state in HSE06 for 5 of them, by 0.2 to 0.5 eV, and at 7 of 183 stable charges.", "definitions": "The two parts are nearest neighbours of their kinds of site, except where an atom has left its site and joins them, and an interstitial lies beside its partner or on an atom beside it. A binding energy is the separate parts' energy less the pair's, so it's positive where they attract. At a fixed charge the parts share it in the cheapest way that their counted states allow, which may leave a hole (h⁺) or an electron (e⁻) to the crystal. At a given Fermi level each has its own stable charge, and electrons come and go at that level. A neutral defect is the lowest of its neutral state and its charged ones with their carriers given to the crystal, at the band's edge or self-trapped. Each charge has the lowest sites, shape and spin that were found for it, so a level may join states on unlike sites. Levels are thermodynamic. Stable charges, structures and unlabelled values are HSE06's. A level at or just beyond an edge is of a localised state, and may lie inside the real gap, above all where HSE06's is too narrow. Another functional's values are for the same charges, from its own valence band, and may lie outside its own gap. They're left out where no such state was obtained in it, or its lowest isn't counted. A state isn't counted if a carrier has over 30% of its weight spread on the far half of the atoms, so shallow, hydrogen-like levels are missing, and such a donor or acceptor shows as charged across the gap. Nor is one in which the host breaks down at an extreme charge, by joining its anions with more holes than the parts bring or by further atoms leaving their sites, though most that have a milder charge's shape do count, as do most pairs with v_O at +2. Such states weren't searched in full. A state's energy is its cell's less the perfect cell's, with its electrons exchanged at the valence band's top and no reservoir for its atoms. Its nearest atoms are in Å from its middle. An atom's moment is the spin in its share of the cell, which can be a neighbour's dangling bond's. A small v is a vacancy.", "notes_with_values_in_HSE06_unless_they_name_another_method": ["Some of these results are doubtful; see the notes after them."], "band_gap_eV": {"HSE06": 5.55, "PBE0": 6.3, "r2SCAN": 4.79}, "binding_energies": {"at_fixed_charge": [{"reaction": "C_B(+1) + Mg_B(0) → C_B–Mg_B(+1)", "binding_eV": {"HSE06": 1.02, "PBE0": 1.02, "r2SCAN": 0.99, "r2SCAN_in_the_large_cell": 1.04}}, {"reaction": "C_B(+1) + Mg_B(-1) → C_B–Mg_B(0)", "binding_eV": {"HSE06": 1.82, "PBE0": 1.83, "r2SCAN": 1.78, "r2SCAN_in_the_large_cell": 1.93}}, {"reaction": "C_B(-1) + Mg_B(-1) → C_B–Mg_B(-2)", "binding_eV": {"HSE06": 0.98, "PBE0": 0.99, "r2SCAN": 0.96, "r2SCAN_in_the_large_cell": 1.01}}], "by_fermi_level_in_HSE06": [{"fermi_level": "the valence band's top", "reaction": "C_B(+1) + Mg_B(+1) + e⁻ → C_B–Mg_B(+1)", "binding_eV": {"HSE06": 0.03}}, {"fermi_level": "mid-gap", "reaction": "C_B(+1) + Mg_B(-1) → C_B–Mg_B(0)", "binding_eV": {"HSE06": 1.82}}, {"fermi_level": "the conduction band's bottom", "reaction": "C_B(-1) + Mg_B(-1) → C_B–Mg_B(-2)", "binding_eV": {"HSE06": 0.98}}], "between_neutral_defects_in_HSE06": {"binding_eV": {"HSE06": 3.6}, "with_their_carriers_in_the_crystal": []}}, "stable_charges_in_HSE06": [1, 0, -2], "charge_transition_levels": [{"transition": "(+1/0)", "above_valence_band_eV": {"HSE06": 1.05, "PBE0": 1.41, "r2SCAN": 0.74, "r2SCAN_in_the_large_cell": 0.72}, "below_conduction_band_in_HSE06_eV": 4.51}, {"transition": "(0/-2)", "above_valence_band_eV": {"HSE06": 4.93, "PBE0": 5.3, "r2SCAN": 4.33, "r2SCAN_in_the_large_cell": 4.33}, "below_conduction_band_in_HSE06_eV": 0.62}], "levels_of_metastable_charges_between": [{"transition": "(0/-1)", "above_valence_band_eV": {"HSE06": 5.06, "r2SCAN": 4.44}, "below_conduction_band_in_HSE06_eV": 0.49}, {"transition": "(-1/-2)", "above_valence_band_eV": {"HSE06": 4.8, "r2SCAN": 4.22}, "below_conduction_band_in_HSE06_eV": 0.75}], "parts_alone": {"C_B": {"stable_charges_in_HSE06": [1, 0, -1], "charge_transition_levels": [{"transition": "(+1/0)", "above_valence_band_eV": {"HSE06": 3.63, "PBE0": 4.0, "r2SCAN": 3.06, "r2SCAN_in_the_large_cell": 2.97}, "below_conduction_band_in_HSE06_eV": 1.92}, {"transition": "(0/-1)", "above_valence_band_eV": {"HSE06": 5.39, "PBE0": 5.77, "r2SCAN": 4.78, "r2SCAN_in_the_large_cell": 4.77}, "below_conduction_band_in_HSE06_eV": 0.16}]}, "Mg_B": {"stable_charges_in_HSE06": [1, 0, -1], "charge_transition_levels": [{"transition": "(+1/0)", "above_valence_band_eV": {"HSE06": 0.98, "PBE0": 1.35, "r2SCAN": 0.57, "r2SCAN_in_the_large_cell": 0.61}, "below_conduction_band_in_HSE06_eV": 4.57}, {"transition": "(0/-1)", "above_valence_band_eV": {"HSE06": 1.85, "PBE0": 2.22, "r2SCAN": 1.53, "r2SCAN_in_the_large_cell": 1.61}, "below_conduction_band_in_HSE06_eV": 3.7}]}}, "states": [{"method": "HSE06", "charge": 2, "stable_for_fermi_levels_eV": null, "net_spin_μB": 2, "structure": "One Mg lies between the sites, with 4 N at 2.00 to 2.10 Å. One C lies on a 3-fold site of B, with 3 N at 1.32 to 1.40 Å. A 3-fold site of B is empty, 1.32 Å from the Mg and 2.54 Å from the C. Those two atoms are 2.85 Å apart. Its largest moments, in μB, are 0.74 on N, 0.71 on N and 0.10 on N.", "energy_eV": {"HSE06": -1856.817}, "of_which_Kumagai_Oba_correction_eV": 1.391}, {"method": "HSE06", "charge": 1, "stable_for_fermi_levels_eV": [0.0, 1.05], "net_spin_μB": 1, "structure": "One C lies on a 3-fold site of B, with 3 N at 1.31 to 1.40 Å. One Mg lies between the sites, with 4 N at 1.94 to 2.14 Å. A 3-fold site of B is empty, 2.57 Å from the C and 1.22 Å from the Mg. Those two atoms are 2.83 Å apart. Its largest moments, in μB, are 0.57 on N and 0.25 on N.", "energy_eV": {"HSE06": -1857.134}, "of_which_Kumagai_Oba_correction_eV": 0.376, "nearest_atoms": ["C 1.71 -0.05 0.38", "Mg -0.86 0.05 -0.80", "N 0.62 -0.74 0.22", "N 2.92 -0.70 0.48", "N 1.67 1.35 0.40", "N -0.90 1.54 0.44", "N -2.24 -0.75 0.36"]}, {"method": "HSE06", "charge": 0, "stable_for_fermi_levels_eV": [1.05, 4.93], "net_spin_μB": 0, "structure": "One C lies on a 3-fold site of B, with 3 N at 1.30 to 1.40 Å. One Mg lies between the sites, with 4 N at 1.88 to 2.21 Å. A 3-fold site of B is empty, 2.57 Å from the C and 1.11 Å from the Mg. Those two atoms are 2.82 Å apart.", "energy_eV": {"HSE06": -1856.089}, "of_which_Kumagai_Oba_correction_eV": 0, "nearest_atoms": ["C 1.73 0.00 0.35", "Mg -0.88 -0.02 -0.73", "N 0.64 -0.71 0.26", "N 2.94 -0.66 0.44", "N 1.69 1.40 0.33", "N -2.22 -0.76 0.36", "N -0.84 1.66 0.11"]}, {"method": "HSE06", "charge": -1, "stable_for_fermi_levels_eV": null, "net_spin_μB": 1, "structure": "One C lies on a 3-fold site of B, with 3 N at 1.33 to 1.44 Å. One Mg lies between the sites, with 4 N at 1.88 to 2.24 Å. A 3-fold site of B is empty, 2.56 Å from the C and 1.08 Å from the Mg. Those two atoms are 2.76 Å apart. Its largest moments, in μB, are 0.48 on C.", "energy_eV": {"HSE06": -1851.03}, "of_which_Kumagai_Oba_correction_eV": 0.254}, {"method": "HSE06", "charge": -2, "stable_for_fermi_levels_eV": [4.93, 5.55], "net_spin_μB": 0, "structure": "One Mg lies between the sites, with 4 N at 1.93 to 2.52 Å and 1 C at 2.16 Å. One C lies 0.43 Å from a 3-fold site of B, with 3 N at 1.49 to 1.51 Å. A 3-fold site of B is empty, 1.06 Å from the Mg and 3.22 Å from the C. Those two atoms are 2.16 Å apart.", "energy_eV": {"HSE06": -1846.233}, "of_which_Kumagai_Oba_correction_eV": 1.214, "nearest_atoms": ["Mg 0.15 0.10 -0.32", "C -0.68 -0.40 1.61", "N -1.93 0.30 2.04", "N -0.70 -1.82 2.04", "N 0.53 0.31 2.16", "N 1.85 -0.55 -0.97", "N 0.44 1.89 -0.97", "N -0.93 -0.52 -1.85"]}], "search": {"charges_tried": [-4, -3, -2, -1, 0, 1, 2, 3, 4], "r2SCAN_relaxations_in_the_small_cell": 422, "r2SCAN_relaxations_in_the_main_cell": 26, "HSE06_relaxations": 16}, "host_crystal": {"lattice": "measured (Wyckoff, Crystal Structures, volume 1, 1963), with the atoms relaxed in r²SCAN", "primitive_cell_Å": ["2.5040 0.0000 0.0000", "-1.2520 2.1685 0.0000", "0.0000 0.0000 6.6610"], "atoms_Å": ["B 0.0000 1.4457 1.6652", "B 1.2520 0.7228 4.9958", "N 0.0000 1.4457 4.9958", "N 1.2520 0.7228 1.6652"], "static_permittivity_in_r2SCAN_xx_yy_zz": [6.2, 6.2, 3.1], "supercells": {"small": {"atoms": 96, "nearest_image_Å": 10}, "main": {"atoms": 168, "nearest_image_Å": 12.8, "matrix": [[-2, 3, -1], [-2, 3, 1], [5, 3, -1]], "k_point": [0.23, 0.27, 0.25]}, "large": {"atoms": 344, "nearest_image_Å": 15.9}}}, "notes_on_the_results": {"notes_with_values_in_HSE06_unless_they_name_another_method": ["C_B–Mg_B(-2) has rearranged so that its parts' sites are 3.63 Å apart, against 2.50 Å for the nearest such sites, so its binding and levels aren't those of a plain pair on nearest sites.", "No state of C_B(-2) was found, as each relaxation that ended had changed it into other defects or distorted the whole cell."]}, "run_times": ["search of many r²SCAN relaxations, four at a time, in the small cell, 14 runs (96 atoms): 58 to 1,920 s each on 16 vCPUs (AMD EPYC).", "r²SCAN relaxation, in the main cell, 27 runs: 35 to 114 s each on 8 vCPUs (AMD EPYC, Intel Xeon).", "HSE06 band edges, in the primitive cell (4 atoms): 6 s on 32 vCPUs (AMD EPYC).", "r²SCAN band edges, in the primitive cell, 2 runs (4 atoms): 7 s each on 32 vCPUs (AMD EPYC).", "HSE06 relaxation, in the main cell, 17 runs: 5 to 17 s each on one H100.", "r²SCAN relaxation, in the large cell, 4 runs: 4 to 7 s each on one H100.", "PBE0 relaxation, in the main cell, 4 runs: 5 to 7 s each on one H100.", "PBE0 band edges, in the primitive cell (4 atoms): 7 s on 32 vCPUs (AMD EPYC)."]}